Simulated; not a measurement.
{"formula": "V5Rh6Ge", "space_group": "Immm", "property": "relaxed structure and formation energy", "method": {"name": "r²SCAN", "program": "dft", "known_error": "On magnetic metals in our tests, it missed measured formation enthalpies by 0.08 eV per atom and volumes by 2% on average. Its competing phases and elements may have used any of our builds. Put on one zero, their energies agreed within 0.13 meV per atom in nine of ten, but about one magnetic run in fifty ended in another state."}, "notes": ["A learned potential took the relaxation's first steps, and DFT finished it. No distortion of lower symmetry was looked for, except any that an order of spins or orbitals brings, so the crystal may be unstable against one.", "The hull is built from a list of measured and predicted phases of these elements, in the same method. Most of those were relaxed by a learned potential and then loosely by DFT, which in a few left the potential's cell as it was.", "In our tests the cohesive energies of 22 transition metals missed by 0.4 eV per atom on average, and a compound carries its elements' errors in proportion.", "The states at the Fermi level are averaged over about 0.1 eV.", "A label such as V1 counts that element's sites, in the structure's order.", "The formation energy is relative to bcc V, fcc Rh and diamond Ge.", "Our list of phases has no other structure of this formula, so none was compared.", "r²SCAN can give a metal moments that are too large, or that the real one lacks, and can choose the wrong order."], "values": {"formation_energy_eV_per_atom": -0.492, "energy_above_hull_meV_per_atom": 0, "cohesive_energy_eV_per_atom": 5.48, "band_gap_eV": 0.0, "states_at_fermi_level_per_eV_per_atom": 0.34, "unenhanced_sommerfeld_coefficient_mJ_per_K2_per_mol_of_atoms": 0.8, "density_g_per_cm3": 9.61, "volume_Å3_per_atom": 13.6, "magnetic_order": "antiferromagnetic", "kind_of_order_is_decided_in_this_method": true, "net_moment_μB_per_formula_unit": 0.0, "dimensions_of_bonding": 3, "is_polar": false, "nearest_neighbours_Å": {"V–Rh": 2.49, "Rh–Ge": 2.51, "V–V": 2.62}, "neighbours": {"V1": "4 V at 2.62 Å and 8 Rh (4 at 2.74 and 4 at 2.80 Å) [cuboctahedron]", "V2": "8 Rh (2 at 2.49, 4 at 2.57 and 2 at 2.71 Å), 2 V at 2.76 Å and 2 Ge at 3.01 Å [distorted cuboctahedron]", "V3": "8 Rh (2 at 2.59, 2 at 2.70 and 4 at 2.77 Å) and 4 V (2 at 2.62 and 2 at 2.76 Å) [cuboctahedron]", "Rh1": "2 Ge at 2.51 Å, 6 V (2 at 2.59, 2 at 2.71 and 2 at 2.80 Å) and 5 Rh (4 at 2.81 and 1 at 3.05 Å)", "Rh2": "7 V at 2.49 to 2.77 Å, 1 Ge at 2.55 Å and 4 Rh (2 at 2.76 and 2 at 2.81 Å)", "Ge": "8 Rh (4 at 2.51 and 4 at 2.55 Å) and 4 V at 3.01 Å [distorted cuboctahedron]"}, "shortest_distances_of_other_pairs_Å": {"Ge–Ge": 4.0}, "lowest_mixture_of_other_formulas": [{"formula": "VRh", "space_group": "Cmmm", "share_of_atoms": 0.667, "formation_energy_eV_per_atom": -0.442, "structure_is_from": "the Materials Project"}, {"formula": "Rh2VGe", "space_group": "I4/mmm", "share_of_atoms": 0.333, "formation_energy_eV_per_atom": -0.535, "structure_is_by_analogy": true}], "energy_above_that_mixture_meV_per_atom": -19}, "structure": {"cell": {"a": 3.998, "b": 6.982, "c": 11.694}, "sites": [["V", "2a", 0, 0, 0], ["V", "4i", 0, 0, 0.308], ["V", "4j", 0.5, 0, 0.1449], ["Rh", "4h", 0, 0.2184, 0.5], ["Rh", "8l", 0, 0.2708, 0.1693], ["Ge", "2d", 0.5, 0, 0.5]], "relaxed_in": "r²SCAN", "before_relaxation": {"source": "a calculated one from the Alexandria database", "space_group": "Immm", "cell": {"a": 3.978, "b": 7.061, "c": 11.786}, "sites": [["V", "2a", 0, 0, 0], ["V", "4i", 0, 0, 0.3076], ["V", "4j", 0.5, 0, 0.1458], ["Rh", "4h", 0, 0.2228, 0.5], ["Rh", "8l", 0, 0.2663, 0.1682], ["Ge", "2d", 0.5, 0, 0.5]]}}, "notes_on_the_results": {"notes": ["The relaxed crystal is itself among the listed phases, one from Alexandria."]}, "run_times": {"relaxation_and_ground_state": ["The learned potential PET-OMat, first guess at the structure, which DFT may not use (12 atoms): 9 s on 4 vCPUs (Intel Xeon).", "r²SCAN single point, 2 runs (12 atoms, spin-polarised): 3.1 min (72 k-points) and 3.4 min (300 k-points, light settings) on 4 vCPUs (Intel Xeon 6975P-C).", "r²SCAN single point, 2 runs (spin-polarised, light settings): 2.1 min (24 atoms, 150 k-points) and 2.5 min (12 atoms, 300 k-points) on 16 vCPUs (AMD EPYC).", "r²SCAN relaxation (12 atoms, 288 k-points, spin-polarised, 6 steps): 46 s on 4 vCPUs (Intel Xeon 6975P-C).", "r²SCAN relaxation (24 atoms, 270 k-points, spin-polarised, 5 steps): 77 s on 16 vCPUs (AMD EPYC).", "r²SCAN single point, 4 runs (light settings): from 10 s (12 atoms, 300 k-points) to 71 s (24 atoms, 150 k-points, spin-polarised) on 4 vCPUs, summing to 2.5 min.", "r²SCAN single point, 3 runs (spin-polarised): from 15 s (12 atoms, 300 k-points, light settings) to 34 s (24 atoms, 144 k-points, light settings) on 16 vCPUs (AMD EPYC), summing to 71 s.", "r²SCAN single point, 10 runs (24 atoms, spin-polarised): from 17 s (150 k-points, light settings) to 79 s (180 k-points, light settings) on 16 vCPUs, summing to 7.0 min.", "r²SCAN single point, 11 runs (spin-polarised, light settings): from 27 s (12 atoms, 360 k-points) to 4.2 min (24 atoms, 180 k-points) on 4 vCPUs, summing to 15 min.", "r²SCAN single point with band energies (24 atoms, 270 k-points, bands at 147 k-points, spin-polarised): 2.1 min on 16 vCPUs (AMD EPYC).", "Together these used 6.0 vCPU-hours."]}}